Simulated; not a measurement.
{"formula": "ZnC6H2O4N2·2H2O", "space_group": "P-1", "property": "point defect", "of": {"defect": "S on O's site", "site": ["O", "2i", 0.3351, 0.6288, 0.3233]}, "method": {"name": "r²SCAN+rVV10 supercell at one k-point, searched from several starting structures in PBEsol, relaxed in VASP, given its energies by single points in our DFT code, corrected for its size, and set against HSE06's band edges", "program": "VASP 6.6.1 for the supercells' structures, with our DFT code for their energies, our DFT code for the band edges and the permittivity, and pydefect 0.10.1 for the correction", "known_error": "This sort of defect wasn't checked systematically, but donors' levels deeper than 0.1 eV were 0.4 eV from measured ones on average, and anion vacancies' 0.6 eV, and localised holes were up to 0.8 eV too deep; formation energies were 0.5 eV off for Schottky and Frenkel pairs, nearly all in halides, and a like calculation of neutral oxygen vacancies was 0.8 eV off. All those tests but the oxygen vacancies' had VASP's energies for the supercells, and not our DFT code's. The cells weren't relaxed again in our DFT code, which would usually change the energies only slightly. A capture's relaxation and emission peak are more sensitive to that."}, "notes": ["Charges from +2 to −2 were calculated, in a supercell of 84 atoms whose images lie 9.5 Å apart. There, at one mean-value k-point, away from Γ, VASP relaxed 16 defect structures with PBEsol, and then, with r²SCAN+rVV10, the best at each charge that the defect held. A relaxation stops, often at its first step in the second functional, once it is predicted to gain under 4 meV more in the first or 8 meV in the second, and that gain is counted. One that runs out of steps may have up to 50 meV left. The size correction (after Kumagai and Oba) uses a static permittivity of 3.8 to 5.8 by axis. Of three sites it is on the one that is lowest at a charge of 0, by 0.23 and 0.58 eV in PBEsol. Its other charges were started only there, and on another site its levels may differ.", "An electron that might trap itself beside it wasn't sought. Only the nearest neighbours are listed, so longer bonds may be left out. HSE06 often makes so wide a gap too narrow, by a few tenths of an eV or, in the widest, by over 2 eV, so levels may lie further from one edge or both than is given, and one just inside the true gap may be missed. The edges' error also passes into the formation energies of charged states, and of those with a shallow or localised carrier.", "The remaining notes are on the crystal's structure and ground state.", "The gap in r²SCAN+rVV10 is typically 20 to 30% too narrow, by our tests."], "caution": "Some of these results are doubtful; see the notes after them.", "values": {"host_band_gap_eV": 3.6, "stable_charges": [1, 0], "transition_levels": [{"charges": "+1/0", "above_valence_band_eV": 1.18, "below_conduction_band_eV": 2.43, "kind": "hole localised at the defect"}], "formation_energy_with_fermi_level_at_valence_band_top_eV": {"+1": 0.01, "0": 1.19}, "formation_energy_with_fermi_level_in_mid_gap_eV": 1.19, "growth_for_these_energies": {"chemical_potentials_from_elements_at_0_K_eV": {"S": -0.52, "O": -2.23}, "in_equilibrium_with": ["the phases into which the crystal would decompose, in its place", "elemental C", "solid ZnCO₃ from the Materials Project", "solid C₃H₃O₃N₃ from the Materials Project", "solid NH₄CH₂O₂N from the Materials Project", "solid NH₄HCO₃ from the Materials Project", "solid ZnS from the Materials Project"]}, "unpaired_electrons": {"+1": 1, "0": 0}, "capture_of_a_carrier": {"charge_before": 1, "captures": "electron", "zero_phonon_line_eV": 2.43, "relaxation_energy_eV": 0.86, "mean_phonon_energy_meV": 81, "huang_rhys_factor": 10.6, "classical_barrier_to_nonradiative_capture_eV": 0.72, "emission_peak_if_radiative_eV": 1.57, "emission_width_at_300_K_eV": 0.65}}, "structure": {"cell": {"a": 4.973, "b": 6.392, "c": 7.007, "alpha": 100.38, "beta": 102.99, "gamma": 112.57}, "sites": [["Zn", "1a", 0, 0, 0], ["C", "2i", 0.0938, 0.8758, 0.3796], ["C", "2i", 0.1058, 0.8575, 0.576], ["C", "2i", 0.2151, 0.7454, 0.247], ["O", "2i", 0.1916, 0.7724, 0.0697], ["O", "2i", 0.3351, 0.6288, 0.3233], ["O", "2i", 0.4365, 0.287, 0.1323], ["N", "2i", 0.0132, 0.9832, 0.695], ["H", "2i", 0.1978, 0.7459, 0.6371], ["H", "2i", 0.4274, 0.436, 0.1912], ["H", "2i", 0.4182, 0.6934, 0.9452]], "relaxed_in": "r²SCAN+rVV10", "starting_structure": "a measured one from the Crystallography Open Database"}, "ground_state": {"method": "r²SCAN+rVV10", "program": "our DFT code", "energy_above_hull_meV_per_atom": 150, "magnetic_order": "none"}, "notes_on_the_results": {"notes": ["Aligned by the mean electrostatic potential, HSE06's valence-band top lies 0.90 eV below r²SCAN+rVV10's, and its conduction-band bottom 0.45 eV above r²SCAN+rVV10's, whose gap is 2.25 eV with the supercell's settings. Unless it is said below, a deep level stays put while those edges move, so its depth changes by that edge's shift.", "The formation energies and levels are from single points in our DFT code with r²SCAN+rVV10, at the same k-point, on the structures that VASP relaxed: the perfect cell's and the defect's at charges of +2, +1 and 0, and also as the trapped hole distorts it. The elements' energies are our DFT code's too, as the chemical potentials are. The structures, the spins, the orbitals that decide which states count and the relaxation that follows a capture are VASP's. So are r²SCAN's own gap and band edges above, and the energy by which the perfect crystal traps a carrier, which therefore compares only roughly with the energies here.", "At the level (+1/0) the hole is localised on a single S (one with 1 C neighbour). Its energy is taken from the orbital that it empties, in the distorted cell with that orbital filled, since r²SCAN would spread it out, and moves with the valence-band top from r²SCAN to HSE06.", "At a charge of 0, it has 1 C at 1.67 Å and 1 H at 1.98 Å, where O had 1 C at 1.24 Å and 1 H at 1.67 Å, and lies 0.4 Å off the site. At a charge of +1 the defect has the localised hole. 74% of its orbital is on one S, with 7% on one O nearby. The S's bond to C, of 1.67 Å, lengthens by 0.02 Å. Farther out, one H at 1.98 Å moves most, by 0.83 Å.", "By these energies the crystal can't form from H₂, N₂ and O₂ at 1000 K and 1 bar (−0.71 eV for H, −1.03 eV for N and −1.10 eV for O), so, of the growths that its competing phases allow, the one that needs the least of those gases is taken, whether or not it is the best. These energies put the crystal 149 meV per atom above its competing phases of other formulas, so it is taken as level with them, which narrows the chemical potentials' range or fixes them.", "At a charge of +1 the defect can capture an electron from the conduction-band bottom, which frees 2.43 eV. The atoms then move, by 2.2 amu^½ Å in mass-weighted distance, and give 0.86 eV to phonons, so the emission peaks at 1.57 eV. Of that relaxation, 0.26 eV is the correction for the cell's size, mostly for the ions' polarisation beyond it. The motion and its forces are only those within the cell. By the forces that set off that motion, the phonons' mean energy is 81 meV, and so the Huang–Rhys factor is 11. That makes the band 0.62 eV wide at half its height in the cold, and 0.65 eV at 300 K. The two states' parabolas cross 0.72 eV up, which is the classical barrier to capture without light. Any error in HSE06's gap passes into these energies. Stiff modes rule the phonons' mean energy, so the Huang–Rhys factor is a lower bound. The electron is taken from its band's edge, though by this method it first traps itself in this crystal, by 0.36 eV, which would lower the zero-phonon line by as much. In our tests in GaN, this method's emission peaks were 0.15 to 0.9 eV too low.", "By this method a hole also traps itself in the perfect crystal, by 0.34 eV, so no more than the rest of its depth binds it to the defect.", "No growth is in equilibrium with so unstable a crystal. Its own atoms' chemical potentials are on average 0.15 eV higher than those that are used, and one element's may be many times that, which would shift the formation energies, but not the levels. The supercell's shape and volume were held, and the strain around this S reaches its images, so the formation energies may be too high or too low.", "The remaining notes are on the crystal's structure and ground state.", "Its volume ends 6% smaller than in the measured structure from which it began. The calculation leaves out thermal and zero-point expansion."]}, "run_times": {"this_property": ["Our DFT code, r²SCAN single point (21 atoms, 60 k-points): 9 s on 4 vCPUs (AMD EPYC).", "Our DFT code, r²SCAN single point (21 atoms, 240 k-points): 13 s on 16 vCPUs (AMD EPYC).", "Our DFT code, r²SCAN single point with band energies, 3 runs (21 atoms, 60 k-points): from 6 s (bands at 30 k-points) to 10 s (bands at 212 k-points) on 16 vCPUs (AMD EPYC), summing to 23 s.", "Our DFT code, HSE06 single point with band energies (21 atoms, 60 k-points, bands at 3 k-points): 54 s on 16 vCPUs (AMD EPYC).", "Our DFT code, r²SCAN single point with band energies (21 atoms, 108 k-points, bands at 4 k-points): 5 s on 16 vCPUs (AMD EPYC).", "Our DFT code, r²SCAN DFPT Γ-point phonons, permittivity and Born charges with their ground state (21 atoms, 96 k-points, further k-points of its own for the field's response): 80 s on 16 vCPUs (Intel Xeon).", "pydefect, finite-size charge corrections, 34 runs: 2 to 7 s each on 4 vCPUs, summing to 2.3 min.", "Our DFT code, r²SCAN+rVV10 single point, 5 runs (84 atoms, 1 k-point): from 25 s to 53 s (spin-polarised, charged cell) on 4 vCPUs (Intel Xeon), summing to 2.9 min.", "Our DFT code, r²SCAN+rVV10 single point with band energies, 2 runs (21 atoms, 108 k-points): 30 s (bands at 14 k-points) and 34 s (bands at 4 k-points) on 4 vCPUs (Intel Xeon).", "Its runs, timed or not, include those on the perfect crystal, and any on an element, but not those behind its hull of competing phases."]}}